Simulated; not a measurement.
{"material": "Mo(110) on HfO₂(101) (tetragonal zirconia structure)", "family": "metal films on oxides and halides", "design": {"metal": "Mo(110)", "substrate": "t-HfO2(101)"}, "interface": "Mo(110) on HfO₂(101) (tetragonal zirconia structure)", "metal_structure": "bcc", "model": "A clean film on a clean face, at 0 K. It is strained to a common cell with at least six of its atoms to a layer, and never to a smaller one or a multiple of that, even where the two lattices match, so it usually meets the face at many different sites. The work of adhesion is the work to part them, or twice the metal's surface energy if that is less. The contact angle follows from it by the Young–Dupré equation.", "method": "r²SCAN+rVV10 with PAW at 450 eV, in the DFT code. The learned potential PET-MAD searched for the face's reconstruction and the film's placing, and DFT relaxed the lowest that it found, with the ceramic's lower half held and the film's outer layers rigid. There is no dipole correction. Each material's crystal and surface energy, and an insulator's band edges, were calculated once beforehand, and aren't among this design's timed runs.", "check_against_measurements": {"summary": "The work of adhesion was compared with published wetting, mostly read at second hand (Harding 1970, Ogino 1973, Li 1992, Gladkikh 2015, and others). Nearly all is of liquid drops, whose works were divided by 0.78, the median ratio of the liquids' measured tensions to the calculated surface energies. On 46 pairs, changes were 0.73 J/m² off, against 0.84 for predicting none, but changes of substrate alone were no better than predicting none, and Fe, Co and Ni on silica came out about 1 J/m² too low. So the least change is supported only for a change of metal. A single contact angle, fitted to all pairs, does better, at 0.60. Pairs that reacted in the laboratory were left out, though some are allowed here, such as Ti on MgO. The angle was not scored, and the height and the barrier are unchecked. Three pairs that were found later, on Y₂O₃ and BaTiO₃, were missed by 0.4 to 0.6 J/m², and leave those figures nearly as they are. Only 16 of the listed crystals were compared, so the rest are unchecked, as are films of Sb, Bi and compounds.", "properties": {"work of adhesion": {"bar": "missed, with an error in a change of 0.73 J/m² where at most 0.45 was allowed, and 73% of signs right where 80% were needed", "least_change_taken_as_resolved": "0.8 J/m²"}}, "failed": {"a work of adhesion's change between two substrates": "an error in a change of 0.68 J/m², against a bar of 0.45 and 0.60 for predicting no change"}}, "known_limit": "The work to part is the strained film's, while the metal's surface energy is the unstrained one. The contact angle, the cap on the work of adhesion and any interface energy therefore mix the two, and may be biased where the strain changes the film's area by over 5%, as it does in this cell. The size of that bias wasn't calculated.", "work_of_adhesion_J_per_m2": 1.87, "work_to_part_J_per_m2": 1.87, "work_to_part_before_sides_relax_J_per_m2": 3.01, "work_to_part_by_PET_MAD_J_per_m2": 1.41, "contact_angle_degrees": 116, "metal_surface_energy_J_per_m2": 3.37, "ceramic_surface_energy_mean_of_both_faces_J_per_m2": 1.57, "first_layer_above_highest_ceramic_atom_angstrom": 1.34, "first_layer_to_nearest_ceramic_atom": {"Mo–O": {"least_angstrom": 2.14, "mean_angstrom": 2.26}, "Mo–Hf": {"least_angstrom": 2.9, "mean_angstrom": 3.03}}, "area_angstrom2": 67.3, "film_principal_strains": [0.0623, 0.0072], "angle_as_laid_between_film_shortest_in_plane_bond_and_face_shortest_repeat_degrees": 14.1, "k_mesh": [4, 3, 1], "electron_barrier_with_HSE06_edges_eV": 2.03, "ceramic_HSE06_gap_on_its_mesh_eV": 6.36, "barrier_range_over_the_middle_atoms_eV": 0.57, "barrier_definition": "The bulk's HSE06 conduction edge, lined up on the electrostatic potential at the slab's middle atoms, less the slab's r²SCAN+rVV10 Fermi level. The range is the span of those atoms' line-ups. That span is between single sites of a thin, relaxed slab, and isn't the mean's error. In 101 test designs the innermost atoms alone moved the mean by at most about 0.25 eV.", "bulk_HSE06_and_r2SCAN_edges_seconds_on_16_CPUs": 11, "structure_relaxed_by_PET_MAD": {"cell_angstrom": [[-6.285, 3.569, 0.0], [-6.285, -7.137, 0.0], [0.0, 0.0, 27.057]], "elements": ["O", "O", "O", "O", "O", "O", "Hf", "Hf", "Hf", "Hf", "Hf", "Hf", "O", "O", "O", "O", "O", "O", "O", "O", "O", "O", "O", "O", "Hf", "Hf", "Hf", "Hf", "Hf", "Hf", "O", "O", "O", "O", "O", "O", "O", "O", "O", "O", "O", "O", "Hf", "Hf", "Hf", "Hf", "Hf", "Hf", "O", "O", "O", "O", "O", "O", "Mo", "Mo", "Mo", "Mo", "Mo", "Mo", "Mo", "Mo", "Mo", "Mo", "Mo", "Mo", "Mo", "Mo", "Mo", "Mo", "Mo", "Mo", "Mo", "Mo", "Mo", "Mo", "Mo", "Mo", "Mo", "Mo", "Mo", "Mo", "Mo", "Mo", "Mo", "Mo", "Mo", "Mo", "Mo", "Mo"], "positions_angstrom": [[-7.322, -1.971, 5.5], [-7.322, -5.54, 5.5], [-7.322, 1.598, 5.5], [-10.786, -3.613, 5.749], [-4.501, -0.045, 5.749], [-4.501, -3.613, 5.749], [-8.534, -3.506, 6.448], [-2.248, 0.063, 6.448], [-8.534, 0.063, 6.448], [-5.469, -5.418, 6.359], [-5.469, 1.719, 6.359], [-5.469, -1.849, 6.359], [-9.366, -1.778, 7.045], [-9.366, -5.347, 7.045], [-3.081, -1.778, 7.045], [-6.664, -3.693, 7.266], [-0.379, -0.125, 7.266], [-6.664, -0.125, 7.266], [-5.237, -5.47, 8.417], [-5.237, 1.667, 8.417], [-5.237, -1.901, 8.417], [-8.788, -3.569, 8.719], [-2.503, -0.0, 8.719], [-8.788, -0.0, 8.719], [-6.492, -3.569, 9.303], [-0.207, -0.0, 9.303], [-6.492, -0.0, 9.303], [-9.635, -1.784, 9.303], [-3.35, 1.784, 9.303], [-3.35, -1.784, 9.303], [-7.414, -1.793, 9.911], [-7.319, -5.319, 9.978], [-7.321, 1.706, 10.018], [-10.945, -3.655, 10.252], [-4.601, -0.082, 10.121], [-4.582, -3.654, 10.178], [-9.517, -1.807, 11.482], [-3.182, 1.609, 11.399], [-3.229, -1.762, 11.47], [-6.59, -3.423, 11.721], [-0.801, -0.043, 11.69], [-6.513, -0.211, 11.783], [-10.708, -3.587, 12.325], [-4.382, -0.022, 12.158], [-4.444, -3.65, 12.231], [-7.682, -1.797, 12.36], [-7.526, -5.284, 12.2], [-7.466, 1.626, 12.288], [-5.474, -5.43, 12.695], [-5.348, 1.804, 12.764], [-4.904, -2.005, 13.482], [-8.832, -3.722, 13.165], [-2.963, 0.19, 13.697], [-8.694, 0.044, 13.187], [-1.689, -0.761, 15.114], [-4.622, -0.431, 15.103], [-3.731, -3.161, 15.065], [-7.403, -0.109, 15.031], [-6.487, -2.689, 15.04], [-5.799, -5.576, 14.923], [-9.357, -2.584, 15.049], [-8.618, -5.165, 14.971], [-5.449, 2.278, 14.959], [-0.646, 0.367, 17.124], [-3.484, 0.774, 17.136], [-2.743, -2.026, 17.151], [-6.271, 1.134, 17.144], [-5.56, -1.65, 17.176], [-4.818, -4.44, 17.089], [-8.343, -1.281, 17.126], [-7.599, -4.052, 17.119], [-10.444, -3.65, 17.089], [-1.704, -0.86, 19.334], [-4.497, -0.463, 19.334], [-3.799, -3.239, 19.334], [-7.291, -0.067, 19.334], [-6.592, -2.842, 19.334], [-5.894, -5.618, 19.334], [-9.386, -2.446, 19.334], [-8.688, -5.221, 19.334], [-5.196, 2.312, 19.334], [-0.656, 0.33, 21.557], [-3.45, 0.726, 21.557], [-2.752, -2.049, 21.557], [-6.243, 1.123, 21.557], [-5.545, -1.653, 21.557], [-4.847, -4.428, 21.557], [-8.338, -1.256, 21.557], [-7.64, -4.032, 21.557], [-10.434, -3.635, 21.557]]}, "structure_relaxed_by_DFT": {"cell_angstrom": [[-6.285, 3.569, 0.0], [-6.285, -7.137, 0.0], [0.0, 0.0, 27.057]], "elements": ["O", "O", "O", "O", "O", "O", "Hf", "Hf", "Hf", "Hf", "Hf", "Hf", "O", "O", "O", "O", "O", "O", "O", "O", "O", "O", "O", "O", "Hf", "Hf", "Hf", "Hf", "Hf", "Hf", "O", "O", "O", "O", "O", "O", "O", "O", "O", "O", "O", "O", "Hf", "Hf", "Hf", "Hf", "Hf", "Hf", "O", "O", "O", "O", "O", "O", "Mo", "Mo", "Mo", "Mo", "Mo", "Mo", "Mo", "Mo", "Mo", "Mo", "Mo", "Mo", "Mo", "Mo", "Mo", "Mo", "Mo", "Mo", "Mo", "Mo", "Mo", "Mo", "Mo", "Mo", "Mo", "Mo", "Mo", "Mo", "Mo", "Mo", "Mo", "Mo", "Mo", "Mo", "Mo", "Mo"], "positions_angstrom": [[-7.322, -1.971, 5.5], [-7.322, -5.54, 5.5], [-7.322, 1.598, 5.5], [-10.786, -3.613, 5.749], [-4.501, -0.045, 5.749], [-4.501, -3.613, 5.749], [-8.534, -3.506, 6.448], [-2.248, 0.063, 6.448], [-8.534, 0.063, 6.448], [-5.469, -5.418, 6.359], [-5.469, 1.719, 6.359], [-5.469, -1.849, 6.359], [-9.366, -1.778, 7.045], [-9.366, -5.347, 7.045], [-3.081, -1.778, 7.045], [-6.664, -3.693, 7.266], [-0.379, -0.125, 7.266], [-6.664, -0.125, 7.266], [-5.237, -5.47, 8.417], [-5.237, 1.667, 8.417], [-5.237, -1.901, 8.417], [-8.788, -3.569, 8.719], [-2.503, 0.0, 8.719], [-8.788, 0.0, 8.719], [-6.492, -3.569, 9.303], [-0.207, 0.0, 9.303], [-6.492, 0.0, 9.303], [-9.635, -1.784, 9.303], [-3.35, 1.784, 9.303], [-3.35, -1.784, 9.303], [-7.426, -1.795, 9.803], [-7.337, -5.319, 9.907], [-7.344, 1.708, 9.932], [-10.939, -3.648, 10.217], [-4.602, -0.063, 10.102], [-4.578, -3.649, 10.166], [-9.493, -1.823, 11.441], [-3.18, 1.632, 11.371], [-3.218, -1.74, 11.438], [-6.627, -3.426, 11.641], [-0.823, -0.039, 11.58], [-6.555, -0.221, 11.696], [-10.682, -3.576, 12.293], [-4.401, -0.008, 12.147], [-4.441, -3.674, 12.23], [-7.678, -1.815, 12.382], [-7.535, -5.288, 12.189], [-7.483, 1.642, 12.266], [-5.494, -5.437, 12.565], [-5.363, 1.818, 12.638], [-4.891, -2.01, 13.424], [-8.822, -3.722, 13.136], [-2.92, 0.203, 13.614], [-8.694, 0.037, 13.12], [-1.657, -0.792, 15.024], [-4.586, -0.473, 15.033], [-3.697, -3.168, 14.989], [-7.387, -0.115, 14.979], [-6.468, -2.675, 14.989], [-5.789, -5.559, 14.812], [-9.391, -2.572, 14.992], [-8.634, -5.185, 14.937], [-5.433, 2.256, 14.848], [-0.635, 0.367, 17.039], [-3.464, 0.767, 17.085], [-2.747, -2.029, 17.081], [-6.248, 1.126, 17.074], [-5.535, -1.665, 17.112], [-4.812, -4.45, 17.03], [-8.319, -1.26, 17.074], [-7.602, -4.039, 17.053], [-10.436, -3.648, 17.026], [-1.688, -0.863, 19.232], [-4.482, -0.466, 19.232], [-3.783, -3.242, 19.232], [-7.275, -0.07, 19.232], [-6.577, -2.845, 19.232], [-5.878, -5.621, 19.232], [-9.37, -2.449, 19.232], [-8.672, -5.224, 19.232], [-5.18, 2.309, 19.232], [-0.641, 0.327, 21.454], [-3.434, 0.723, 21.454], [-2.736, -2.052, 21.454], [-6.228, 1.12, 21.454], [-5.529, -1.656, 21.454], [-4.831, -4.432, 21.454], [-8.323, -1.259, 21.454], [-7.624, -4.035, 21.454], [-10.418, -3.638, 21.454]]}, "notes_on_the_results": {"warnings": ["The ceramic's highest atom, from which the height is taken, is one O that stands 0.52 Å higher than the top of the bare face. It needn't have risen alone."]}, "run_times": ["search of a film's placings with PET-MAD (90 atoms): 74 s on 16 vCPUs (Intel Xeon).", "r²SCAN+rVV10 relaxation of a slab, 5 runs (36 to 90 atoms): 37 to 778 s each on 16 vCPUs (AMD EPYC, Intel Xeon).", "r²SCAN+rVV10 levels of a slab (90 atoms): 65 s on 16 vCPUs (AMD EPYC)."]}